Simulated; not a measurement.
{"formula": "Sr2Pt4InGa3", "space_group": "P-4m2", "property": "orbital make-up of the electronic states", "method": {"name": "r²SCAN, with Löwdin's projections of the states", "program": "our DFT code", "known_error": "In our tests on 61 crystals, our DFT code and VASP agreed within 0.05 eV on a centre and 1 point on a share nine times in ten, but another choice of orbitals often changes a share by 10 to 60% of itself, and typically moves a centre by 0.1 eV, or by 0.3 for an early metal's d and 0.7 for a metal's p."}, "notes": ["Our DFT code projects the states on free atoms' orbitals, made orthogonal by Löwdin's method, and our own script averages over energy, so counts and shares are approximate.", "A shell's centre is the mean energy of the middle 80% of its filled states, over all its element's atoms, and its marks are the means around their 10% and 90% points. Its count includes its share of the bonds, so a formally empty shell has one too.", "Energies are from the Fermi level, and states are counted down to −12 eV, or −17 for In 5s, In 5p, Ga 4s and Ga 4p. A shell may have gaps between its marks, so its centre is a mean and needn't be a level. Weight in a distant band can pull a mark far out, and the centre too.", "Densities of states are of both spins, and are converged to about 5%, except beside narrow peaks and in dips. Those at the Fermi level are averaged over about 0.1 eV, so beside a steep edge they take in its tail.", "The rest of the states lies in shells that aren't named, such as most elements' outer s, or in no orbital, as between the atoms. Most metals' empty p shells aren't projected on, so their neighbours' counts and shares take in part of that weight.", "The empty d shell of Sr is projected on for the shares, and not for the counts.", "The d shell of Sr is wide enough to take in part of the neighbours' states, so its weight at the Fermi level can be too high.", "These states are calculated without spin–orbit coupling, which would split In 5p and Pt 5d."], "values": {"filled_shells": {"Pt 5d": {"electrons_per_atom": 9.1, "centre_eV": -3.39, "lower_mark_eV": -4.9, "upper_mark_eV": -2.1}, "In 5s": {"electrons_per_atom": 1.2, "centre_eV": -5.89, "lower_mark_eV": -8.8, "upper_mark_eV": -1.3}, "In 5p": {"electrons_per_atom": 2.1, "centre_eV": -3.46, "lower_mark_eV": -7.5, "upper_mark_eV": -0.4}, "Ga 4s": {"electrons_per_atom": 1.3, "centre_eV": -6.73, "lower_mark_eV": -8.8, "upper_mark_eV": -1.5}, "Ga 4p": {"electrons_per_atom": 2.3, "centre_eV": -3.34, "lower_mark_eV": -6.1, "upper_mark_eV": -0.5}}, "states_at_the_fermi_level_per_eV_per_atom": 0.44, "mean_states_per_eV_per_atom_in_ranges_from_the_fermi_level": {"−1.5 to 0 eV": 0.36, "−0.3 to 0 eV": 0.48, "0 to 0.3 eV": 0.45, "0 to 1.5 eV": 0.43}, "shares_at_the_fermi_level_percent": {"Pt 5d": 29, "Ga 4p": 27, "Sr 4d": 15, "In 5p": 11, "Ga 4s": 6, "In 5s": 1, "the rest": 11}, "states_at_the_fermi_level_per_eV_per_atom_of_its_element": {"Sr 4d": 0.33, "Pt 5d": 0.32, "In 5s": 0.063, "In 5p": 0.49, "Ga 4s": 0.085, "Ga 4p": 0.4}}, "structure": {"cell": {"a": 4.459, "c": 10.362}, "sites": [["Sr", "2g", 0, 0.5, 0.2388], ["Pt", "1a", 0, 0, 0], ["Pt", "1b", 0.5, 0.5, 0], ["Pt", "2g", 0, 0.5, 0.6414], ["In", "1c", 0.5, 0.5, 0.5], ["Ga", "1d", 0, 0, 0.5], ["Ga", "2g", 0, 0.5, 0.8828]], "relaxed_in": "r²SCAN", "starting_structure": "a calculated one from the Alexandria database"}, "ground_state": {"method": "r²SCAN", "program": "our DFT code", "energy_above_hull_meV_per_atom": 12, "magnetic_order": "none"}, "notes_on_the_results": {"notes": ["Within 1.5 eV of the Fermi level the density of states, per eV and atom and averaged over about 0.1 eV, is highest (0.50) at +0.45 eV. Within 1.5 eV of the Fermi level it is lowest (0.26) at −1.20 eV."]}, "run_times": {"this_property": ["Our DFT code, r²SCAN single point with density of states, 2 runs (10 atoms, 256 k-points, 1,575-point k-mesh for the density of states): 38 to 40 s each on 16 vCPUs (AMD EPYC).", "Of these, the runs added for the analysis of the shells (methods run: r²SCAN) used 11 vCPU-minutes.", "Of these, the runs added for the analysis of the Fermi level (methods run: r²SCAN) used 10 vCPU-minutes.", "A calculation may also rest on runs that weren't added for it."]}}